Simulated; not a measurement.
{"formula": "CaNiSi", "space_group": "P2_1/c", "property": "orbital make-up of the electronic states", "method": {"name": "r²SCAN, with Löwdin's projections of the states", "program": "our DFT code", "known_error": "In our tests on 61 crystals, our DFT code and VASP agreed within 0.05 eV on a centre and 1 point on a share nine times in ten, but another choice of orbitals often changes a share by 10 to 60% of itself, and typically moves a centre by 0.1 eV, or by 0.3 for an early metal's d and 0.7 for a metal's p."}, "notes": ["Our DFT code projects the states on free atoms' orbitals, made orthogonal by Löwdin's method, and our own script averages over energy, so counts and shares are approximate.", "A shell's centre is the mean energy of the middle 80% of its filled states, over all its element's atoms, and its marks are the means around their 10% and 90% points. Its count includes its share of the bonds, so a formally empty shell has one too.", "Energies are from the Fermi level, and states are counted down to −12 eV, or −17 for Si 3p. A shell may have gaps between its marks, so its centre is a mean and needn't be a level. Weight in a distant band can pull a mark far out, and the centre too.", "Densities of states are of both spins, and are converged to about 5%, except beside narrow peaks and in dips. Those at the Fermi level are averaged over about 0.1 eV, so beside a steep edge they take in its tail.", "The rest of the states lies in shells that aren't named, such as most elements' outer s, or in no orbital, as between the atoms. Most metals' empty p shells aren't projected on, so their neighbours' counts and shares take in part of that weight.", "The empty d shell of Ca is projected on for the shares, and not for the counts.", "The d shell of Ca is wide enough to take in part of the neighbours' states, so its weight at the Fermi level can be too high."], "values": {"filled_shells": {"Ni 3d": {"electrons_per_atom": 9.0, "centre_eV": -2.21, "lower_mark_eV": -3.6, "upper_mark_eV": -1.2}, "Si 3p": {"electrons_per_atom": 3.5, "centre_eV": -2.84, "lower_mark_eV": -4.6, "upper_mark_eV": -0.7}}, "states_at_the_fermi_level_per_eV_per_atom": 0.29, "mean_states_per_eV_per_atom_in_ranges_from_the_fermi_level": {"−1.5 to 0 eV": 0.56, "−0.3 to 0 eV": 0.28, "0 to 0.3 eV": 0.32, "0 to 1.5 eV": 0.46}, "shares_at_the_fermi_level_percent": {"Si 3p": 33, "Ni 3d": 30, "Ca 3d": 21, "the rest": 16}, "states_at_the_fermi_level_per_eV_per_atom_of_its_element": {"Ca 3d": 0.19, "Ni 3d": 0.26, "Si 3p": 0.29}}, "structure": {"cell": {"a": 5.905, "b": 5.929, "c": 7.291, "beta": 119.36}, "sites": [["Ca", "4e", 0.1978, 0.1392, 0.3903], ["Ni", "4e", 0.3862, 0.599, 0.3209], ["Si", "4e", 0.2762, 0.6421, 0.5723]], "relaxed_in": "r²SCAN", "starting_structure": "a calculated one, made by putting other elements into a structure from the Materials Project or the Crystallography Open Database and relaxing it with the learned potential PET-OMat"}, "ground_state": {"method": "r²SCAN", "program": "our DFT code", "energy_above_hull_meV_per_atom": 0, "magnetic_order": "none"}, "notes_on_the_results": {"notes": ["Within 1.5 eV of the Fermi level the density of states, per eV and atom and averaged over about 0.1 eV, is highest (0.97) at −1.10 eV. Within 1.5 eV of the Fermi level it is lowest (0.27) at −0.15 eV."]}, "run_times": {"this_property": ["Our DFT code, r²SCAN single point with density of states, 2 runs (12 atoms, 252 k-points, 1,452-point k-mesh for the density of states): 48 to 59 s each on 16 vCPUs (AMD EPYC).", "Of these, the runs added for the analysis of the shells (methods run: r²SCAN) used 13 vCPU-minutes.", "Of these, the runs added for the analysis of the Fermi level (methods run: r²SCAN) used 16 vCPU-minutes.", "A calculation may also rest on runs that weren't added for it."]}}